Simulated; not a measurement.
{"formula": "Bi3Sb", "space_group": "Pmm2", "property": "optical response and colour of a metal", "method": {"name": "r²SCAN+rVV10", "program": "dft", "known_error": "In our tests on 21 metals, its reflectance near 633 nm missed the measured one by 4 percentage points in the median, but by 19 to 28 in copper, TiN and AuAl₂, and in an earlier test by 38 in VN."}, "notes": ["The spectrum is that of independent particles, without local fields or spin–orbit coupling. The free electrons' damping isn't calculated, but taken as 0.1 eV. The transitions between bands are smeared by 0.1 eV, and their lifetimes, which would smooth peaks and dips, are left out.", "A reflectance is a flat surface's at normal incidence, and the colour is that of its mirror reflection in daylight. They and ε are means over polarisations. The film is free-standing and has that mean ε, and the sunlight is AM1.5G. The sphere is far smaller than the wavelength, and a value for a range is a mean over photon energy.", "The lowest plasmon is taken as the first energy at which ε₁ rises through zero with an ε₂ under 2, or under 5 if that zero is sharp. The strongest peak of energy loss can lie far higher."], "structure": {"cell": {"a": 4.44, "b": 6.392, "c": 4.836}, "sites": [["Bi", "1a", 0, 0, 0], ["Bi", "1b", 0, 0.5, 0.0867], ["Bi", "1c", 0.5, 0, 0.5739], ["Sb", "1d", 0.5, 0.5, 0.4958]], "relaxed_in": "r²SCAN+rVV10", "starting_structure": "a calculated one from the Alexandria database"}, "values": {"unscreened_plasma_energy_of_free_electrons_eV": 2.22, "least_unscreened_plasma_energy_over_polarisations_eV": 1.1, "polarisation_of_plasmon_and_onset": "along b", "lowest_plasmon_eV": 5.14, "interband_onset_eV": null, "reflectance_percent": {"450 nm": 81, "550 nm": 80, "633 nm": 78, "650 nm": 77}, "permittivity_at_633_nm": {"ε1": -19, "ε2": 46}, "interband_ε2": {"0.5 eV": 128, "0.75 eV": 87, "1 eV": 72, "1.25 eV": 54, "1.5 eV": 47, "2 eV": 44, "3 eV": 9.0, "5 eV": 3.2}, "plasmonic_quality_−ε1/ε2_at_633_nm": 0.41, "colour_CIELAB": {"L*": 92, "a*": -1, "b*": -1, "C*": 1}, "sunlight_absorbed_by_an_opaque_piece_percent": 25, "daylight_through_a_10_nm_film_percent": 11, "width_of_hyperbolic_range_eV": 0.2, "absorption_of_a_small_sphere_in_water_um2_per_um3": {"400 to 700 nm": 6.4, "700 to 1350 nm": 1.6}, "mean_interband_ε2_from_800_to_2500_nm": 73}, "ground_state": {"method": "r²SCAN+rVV10", "program": "dft", "energy_above_hull_meV_per_atom": 13, "magnetic_order": "none"}, "notes_on_the_results": {"notes": ["The free electrons' plasma energy is 2.22 eV (1.3 along a, 3.5 along b and 1.1 along c). The plasmon is given for light polarised along b, where the crystal conducts best. That polarisation's ε₁ first rises through zero at 0.13 eV, but with an ε₂ of 485 that is too damped to count as a plasmon. The lowest zero that is sharp, or has little loss, is the plasmon at 5.14 eV. By axis, the lowest plasmons are: none under 8 eV along a, 5.14 eV (a zero at 0.13 eV is too damped) along b and none under 8 eV along c.", "Up to 8 eV, the mean ε₂ of the transitions between bands has local peaks of 5.4 at 5.7 eV and 4.1 at 7.3 eV. For light polarised along b, the ε₂ of the transitions between bands is already over 1 at 0.3 eV, the lowest energy that is looked at, so no onset is given. A clear window, in which it stays under 1 just above the plasmon, is looked for only where the plasmon lies under 5 eV.", "At 633 nm, by axis, ε is −21 + 54i along a, −36 + 15i along b and 0.91 + 68i along c. Depending on the polarisation, it reflects 75% along a, 88% along b and 71% along c, a contrast of 17 points.", "Between 0.5 and 5 eV, a small sphere of it in water absorbs with its most prominent peak at 4.56 eV, where its cross-section for each volume is 173 μm² per μm³ and ε is −3.0 + 1.8i for the polarisation that absorbs most. The sphere's plasmon needs ε₁ near −3.5 and a small ε₂.", "From 1.06 eV to 1.26 eV the crystal is hyperbolic: ε₁ is negative for one polarisation and positive for another, and in both larger in size than ε₂. The loss matters least at 1.11 eV, where ε is 44 + 66i along a, −101 + 86i along b and 37 + 32i along c. Its lower end is set by the negative ε₁, and just beyond it ε is −106 + 109i along b. Its upper end is set by the positive ε₁, and just beyond it ε is 35 + 35i along c."]}, "run_times": {"this_property": ["r²SCAN+rVV10 single point with independent-particle optics (4 atoms, 420 k-points, 210-point k-mesh for the optics, 69 bands, k·p interpolation between the k-points): 2.2 min on 4 vCPUs (Intel Xeon)."]}}